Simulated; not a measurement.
{"material": "amorphous SiO₂/largely crystalline HfO₂ with an oxide layer of 50% Ca and 50% Ce, at 10.9×10¹⁴ cations/cm²", "family": "thinner and thicker dipole layers between amorphous silica and largely crystalline hafnia", "design": {"dopant": "Ca", "codopant": "Ce", "share": 50, "cations": 12}, "added_cations_1e14_per_cm2": {"Ca": 5.44, "Ce": 5.44}, "method": "Learned potentials made this structure. NEP89 quenched the two films, and PET-MAD relaxed them, and then, with every mass set to 25 u, melted the middle of the stack at 5000 K, held it at 3200 K for 4.5 ps, cooled it to 1400 K in 9 ps and then to 100 K, and relaxed it. r²SCAN at 500 eV (PAW, Γ point, dipole correction) then relaxed it for up to 12 steps, towards 0.12 eV/Å. Atoms tagged 0 stayed where the potentials put them, and those tagged 2 moved as one body. The undoped stacks' and crystalline oxides' values were calculated beforehand in the DFT code, with the same PAW files. A threshold shift is the vacuum step of a blank, which is the same stack with a layer of HfO₂, less this stack's. The blank's layer has as many cations as this one. What HSE06 adds to the blank is taken from a blank with eight. No cell was tested for whether bonds still join the silica to the hafnia.", "check_against_measurements": "At this dose the method failed its check. With La, Al and Y, mean shifts from the blank were 0.37 V off, where predicting no shift gives 0.29, though the three came out in the measured order. From the stack with no layer, which wasn't the check's zero, they were 0.20 V off. The measured values were interpolated or scaled from other doses, and the other elements and quantities are unchecked at this one. No measured shift was compared for Ca. No measured shift was compared for Ce.", "limits": "There is no silicon channel, gate metal or fixed charge, and the layer was put at the interface by hand. The potentials have no explicit long-range electrostatics. PET-MAD's energies favour large dipoles more than r²SCAN's do, so it probably exaggerates differences between layers. The slab's free faces can set its gap. The melt's height is fixed by an assumed volume for each oxide, which the added thickness mostly repeats.", "note": "This is one small glass. Its step scatters from glass to glass by 0.6 to 1.2 V, depending on the layer, so only the mean of many is a prediction. A state's shares are as the DFT code divides it among the atoms, and another division would give other shares.", "zero_of_the_shifts": "The blank only adds HfO₂ to HfO₂, which should shift nothing, yet its vacuum step lies 0.41 ± 0.05 V from that of the stack with no layer, for an unknown cause. So the zero of these shifts is unsure by about that much, and those from the blank were mostly more negative than the measured ones.", "threshold_shift_of_all_cells_V": {"mean": -0.842, "standard_error": 0.06, "cells": 122, "mean_from_the_stack_with_no_layer": -0.416}, "r2SCAN": {"vacuum_step_hafnia_less_silica_eV": -0.916, "slab_gap_eV": 1.612, "highest_filled_state_shares": {"O": 0.95, "Si": 0.0, "Hf": 0.05, "Ca": 0.0, "Ce": 0.0}, "lowest_empty_state_shares": {"O": 0.04, "Si": 0.0, "Hf": 0.0, "Ca": 0.0, "Ce": 0.96}, "threshold_shift_V": -1.334, "largest_force_left_eV_per_angstrom": 0.11, "dopants": {"Ca": {"effective_coordination_number": 4.56, "oxygen_bond_angstrom": 2.361, "share_of_its_oxygens_on_Si": 0.74, "share_of_its_oxygens_on_Hf": 0.17}, "Ce": {"effective_coordination_number": 5.45, "oxygen_bond_angstrom": 2.251, "share_of_its_oxygens_on_Si": 0.54, "share_of_its_oxygens_on_Hf": 0.31}}, "Si_O_Si_bridges": 38, "oxygens_on_one_Si": 20, "O_O_bonds": 0}, "structure_from_the_learned_potentials": {"cell_angstrom": [10.5, 10.5, 30.0], "elements": "O O O O O Si Si Si Si O Si Si O O O O O O O O Si Si O O Si Si O O O O Si O O Si Si O O Si O O Si Si Si Si O Si O O O O O O Si Si O O O Si O O O O O Si O O O O O Si O O Hf O Hf Hf Hf Hf O O O O O O O O O O O Hf O O O O O O O O O O O O O O Hf Hf Hf O O O O O Hf Hf Hf O O O O O Hf Hf Hf Hf Hf Hf O Hf O Hf Hf O O O O O Hf Hf O O Hf O O O O Ca Ca O O O Ce O O Ce O O Ce O O O O O O O O Ce Ca Ca Ca O Ca Ce Ce O", "tags": "011010011110010011100101011000111100001111111011100001110000000000111001221111211121211221222121121212211212212121211212122122221122111121222112111111111111111111111111111111", "positions_angstrom": [[1.5, 6.109, 8.454], [8.509, 10.25, 17.218], [9.264, 9.072, 11.829], [9.453, 1.032, 5.127], [7.893, 6.139, 16.568], [4.208, 8.184, 6.132], [9.647, 2.476, 5.922], [0.27, 7.179, 13.858], [0.163, 8.514, 11.236], [4.386, 10.488, 11.083], [7.738, 4.909, 9.317], [3.072, 6.487, 8.321], [7.533, 4.379, 7.823], [2.593, 2.256, 13.998], [8.498, 3.562, 5.508], [2.8, 2.696, 7.446], [1.955, 1.438, 9.627], [6.954, 4.944, 12.762], [1.011, 7.951, 12.527], [9.347, 2.106, 7.485], [7.524, 4.675, 6.237], [3.828, 2.799, 14.86], [7.769, 8.031, 7.566], [4.523, 5.22, 11.742], [6.704, 9.218, 7.596], [10.449, 6.549, 8.761], [9.928, 8.268, 14.771], [3.265, 4.152, 5.362], [8.193, 6.123, 5.852], [9.105, 8.671, 5.326], [5.53, 4.229, 12.551], [4.908, 3.709, 13.968], [9.63, 0.684, 9.551], [7.002, 2.356, 10.997], [9.963, 10.041, 5.638], [0.976, 9.902, 5.119], [5.645, 8.907, 6.411], [2.952, 1.328, 8.311], [6.642, 1.058, 10.117], [0.529, 1.263, 11.746], [5.162, 6.408, 10.716], [5.325, 0.082, 9.816], [0.606, 0.662, 10.27], [5.45, 7.81, 15.799], [9.263, 5.505, 9.197], [2.338, 2.895, 5.89], [8.995, 2.128, 16.649], [3.856, 6.671, 9.753], [6.51, 5.863, 9.871], [3.351, 7.867, 7.485], [0.69, 3.065, 5.757], [9.98, 10.101, 7.261], [4.397, 5.188, 6.0], [9.628, 0.895, 17.456], [5.936, 9.253, 9.05], [5.511, 7.542, 11.784], [5.934, 4.643, 5.797], [2.359, 10.478, 5.734], [3.961, 5.355, 7.568], [3.424, 9.337, 5.312], [2.252, 0.192, 7.366], [2.692, 1.472, 5.139], [4.458, 0.77, 8.574], [8.807, 7.499, 6.459], [10.143, 7.243, 7.322], [4.354, 6.725, 5.385], [10.461, 7.434, 10.084], [5.572, 2.883, 11.613], [7.736, 3.56, 10.195], [9.003, 0.622, 8.042], [7.481, 0.161, 7.612], [1.086, 9.623, 10.463], [4.136, 4.996, 24.452], [5.286, 3.245, 24.877], [8.38, 8.491, 20.71], [5.765, 3.224, 19.466], [0.464, 6.777, 19.468], [0.608, 10.193, 19.587], [0.036, 3.255, 24.881], [10.488, 6.597, 17.408], [6.979, 6.733, 21.153], [9.795, 8.555, 19.092], [2.844, 3.253, 24.828], [4.575, 1.517, 15.522], [5.606, 4.997, 23.063], [1.813, 3.324, 21.212], [1.76, 6.788, 21.187], [5.605, 8.498, 23.061], [0.032, 10.254, 24.876], [5.75, 10.248, 19.472], [8.091, 10.252, 24.826], [8.133, 8.502, 22.869], [5.607, 1.5, 23.058], [7.08, 1.48, 19.251], [2.841, 10.25, 24.823], [7.526, 0.409, 14.399], [9.812, 4.944, 19.285], [2.885, 1.505, 22.868], [1.816, 8.534, 19.197], [2.883, 8.504, 22.864], [9.539, 3.14, 20.895], [5.283, 10.249, 24.873], [5.281, 6.747, 24.876], [1.776, 1.47, 19.377], [5.71, 6.795, 19.393], [1.471, 10.255, 23.35], [3.228, 1.52, 20.776], [8.134, 5.001, 22.871], [0.032, 6.751, 24.877], [4.542, 1.495, 19.179], [8.089, 6.755, 24.826], [4.308, 6.753, 20.918], [6.725, 3.249, 23.351], [8.39, 1.456, 20.762], [1.475, 3.255, 23.352], [1.767, 10.19, 21.234], [7.146, 4.999, 19.149], [8.136, 1.504, 22.87], [7.018, 10.204, 21.177], [8.093, 3.252, 24.828], [3.203, 5.03, 20.717], [4.134, 8.498, 24.449], [9.384, 8.502, 24.454], [8.366, 4.984, 20.758], [6.721, 6.748, 23.352], [9.387, 5.001, 24.455], [2.84, 6.754, 24.819], [4.139, 1.498, 24.452], [4.624, 4.988, 19.097], [0.626, 3.273, 19.543], [6.722, 10.25, 23.351], [0.356, 8.504, 23.064], [4.305, 3.278, 20.954], [7.004, 3.264, 21.179], [9.513, 6.773, 20.919], [1.843, 5.103, 19.22], [9.388, 1.504, 24.455], [3.174, 8.494, 20.747], [0.357, 1.507, 23.065], [2.885, 4.999, 22.866], [1.47, 6.753, 23.348], [7.105, 8.427, 19.141], [9.762, 1.361, 19.043], [0.355, 5.003, 23.062], [7.55, 3.834, 15.237], [3.565, 10.333, 16.821], [3.537, 7.404, 13.45], [0.613, 3.495, 17.54], [1.612, 6.584, 14.542], [9.568, 10.241, 20.961], [8.934, 4.022, 13.621], [6.92, 8.442, 15.527], [5.359, 6.916, 17.203], [9.158, 0.432, 13.11], [5.378, 6.557, 14.674], [4.548, 8.547, 19.194], [6.781, 1.152, 16.223], [9.594, 6.19, 13.247], [0.618, 0.335, 17.136], [5.672, 10.32, 17.402], [6.121, 3.176, 17.382], [10.275, 4.432, 15.291], [8.028, 2.115, 12.212], [4.122, 8.667, 15.448], [3.428, 3.911, 15.98], [5.757, 4.85, 16.205], [2.956, 1.406, 11.93], [0.902, 2.377, 15.619], [7.313, 7.27, 13.2], [9.943, 2.077, 14.034], [1.749, 5.414, 16.502], [9.095, 4.466, 17.111], [8.857, 8.076, 16.766], [4.287, 10.26, 20.992]]}, "structure_after_r2SCAN": {"cell_angstrom": [10.5, 10.5, 30.0], "elements": "O O O O O Si Si Si Si O Si Si O O O O O O O O Si Si O O Si Si O O O O Si O O Si Si O O Si O O Si Si Si Si O Si O O O O O O Si Si O O O Si O O O O O Si O O O O O Si O O Hf O Hf Hf Hf Hf O O O O O O O O O O O Hf O O O O O O O O O O O O O O Hf Hf Hf O O O O O Hf Hf Hf O O O O O Hf Hf Hf Hf Hf Hf O Hf O Hf Hf O O O O O Hf Hf O O Hf O O O O Ca Ca O O O Ce O O Ce O O Ce O O O O O O O O Ce Ca Ca Ca O Ca Ce Ce O", "tags": "011010011110010011100101011000111100001111111011100001110000000000111001221111211121211221222121121212211212212121211212122122221122111121222112111111111111111111111111111111", "positions_angstrom": [[1.5, 6.109, 8.454], [8.927, 10.275, 17.13], [9.316, 9.037, 11.824], [9.453, 1.032, 5.127], [8.239, 6.141, 16.555], [4.208, 8.184, 6.132], [9.647, 2.476, 5.922], [0.533, 7.273, 13.786], [0.205, 8.501, 11.172], [4.433, 10.487, 11.095], [7.792, 4.862, 9.311], [3.072, 6.487, 8.321], [7.533, 4.379, 7.823], [2.945, 2.354, 13.954], [8.498, 3.562, 5.508], [2.8, 2.696, 7.446], [1.968, 1.446, 9.618], [7.222, 4.97, 12.647], [1.162, 8.059, 12.424], [9.347, 2.106, 7.485], [7.524, 4.675, 6.237], [4.184, 2.845, 14.85], [7.769, 8.031, 7.566], [4.701, 5.211, 11.768], [6.704, 9.218, 7.596], [10.452, 6.528, 8.751], [10.26, 8.369, 14.738], [3.265, 4.152, 5.362], [8.193, 6.123, 5.852], [9.105, 8.671, 5.326], [5.787, 4.25, 12.516], [5.304, 3.72, 13.979], [9.649, 0.718, 9.55], [7.138, 2.295, 10.974], [9.963, 10.041, 5.638], [0.976, 9.902, 5.119], [5.645, 8.907, 6.411], [2.952, 1.328, 8.311], [6.686, 1.023, 10.095], [0.68, 1.097, 11.745], [5.237, 6.391, 10.684], [5.346, 0.081, 9.808], [0.646, 0.613, 10.219], [5.818, 7.851, 15.696], [9.319, 5.431, 9.157], [2.338, 2.895, 5.89], [9.418, 2.151, 16.562], [3.892, 6.623, 9.756], [6.578, 5.828, 9.854], [3.351, 7.867, 7.485], [0.69, 3.065, 5.757], [9.98, 10.101, 7.261], [4.397, 5.188, 6.0], [10.064, 0.905, 17.349], [5.932, 9.242, 9.042], [5.622, 7.558, 11.708], [5.934, 4.643, 5.797], [2.359, 10.478, 5.734], [3.961, 5.355, 7.568], [3.424, 9.337, 5.312], [2.252, 0.192, 7.366], [2.692, 1.472, 5.139], [4.458, 0.77, 8.574], [8.807, 7.499, 6.459], [10.143, 7.243, 7.322], [4.354, 6.725, 5.385], [10.426, 7.334, 10.126], [5.744, 2.886, 11.609], [7.844, 3.494, 10.144], [9.003, 0.622, 8.042], [7.481, 0.161, 7.612], [1.05, 9.549, 10.247], [4.687, 5.003, 24.348], [5.837, 3.252, 24.772], [8.907, 8.506, 20.605], [6.274, 3.247, 19.4], [0.97, 6.797, 19.357], [1.109, 10.211, 19.492], [0.587, 3.262, 24.776], [10.867, 6.62, 17.312], [7.515, 6.748, 21.044], [10.305, 8.586, 19.001], [3.395, 3.259, 24.723], [4.875, 1.572, 15.568], [6.158, 5.003, 22.958], [2.34, 3.334, 21.082], [2.285, 6.805, 21.062], [6.157, 8.505, 22.956], [0.584, 10.26, 24.771], [6.239, 10.264, 19.399], [8.642, 10.259, 24.722], [8.684, 8.509, 22.764], [6.158, 1.506, 22.953], [7.58, 1.493, 19.125], [3.392, 10.256, 24.719], [7.741, 0.514, 14.401], [10.327, 4.96, 19.195], [3.436, 1.511, 22.764], [2.337, 8.567, 19.069], [3.435, 8.51, 22.759], [10.078, 3.136, 20.771], [5.834, 10.255, 24.769], [5.832, 6.753, 24.771], [2.287, 1.471, 19.236], [6.222, 6.802, 19.326], [2.023, 10.261, 23.246], [3.729, 1.539, 20.667], [8.686, 5.007, 22.767], [0.583, 6.758, 24.772], [5.052, 1.511, 19.089], [8.641, 6.762, 24.722], [4.833, 6.755, 20.843], [7.276, 3.255, 23.246], [8.905, 1.472, 20.652], [2.026, 3.262, 23.248], [2.292, 10.207, 21.118], [7.679, 4.976, 19.066], [8.687, 1.511, 22.765], [7.55, 10.2, 21.054], [8.644, 3.259, 24.723], [3.714, 5.048, 20.602], [4.685, 8.504, 24.345], [9.935, 8.508, 24.35], [8.901, 4.991, 20.668], [7.272, 6.755, 23.247], [9.938, 5.008, 24.351], [3.391, 6.76, 24.715], [4.69, 1.505, 24.347], [5.143, 5.012, 18.999], [1.15, 3.298, 19.409], [7.274, 10.256, 23.246], [0.907, 8.51, 22.96], [4.826, 3.297, 20.862], [7.546, 3.258, 21.08], [10.047, 6.792, 20.815], [2.349, 5.127, 19.088], [9.939, 1.51, 24.351], [3.684, 8.502, 20.651], [0.908, 1.514, 22.96], [3.436, 5.005, 22.762], [2.021, 6.759, 23.243], [7.645, 8.397, 18.999], [10.247, 1.36, 18.927], [0.907, 5.009, 22.958], [7.892, 3.915, 15.166], [3.901, 10.353, 16.821], [3.845, 7.5, 13.382], [1.056, 3.528, 17.41], [1.907, 6.686, 14.406], [10.097, 10.266, 20.873], [9.224, 4.07, 13.545], [7.304, 8.411, 15.362], [5.768, 6.976, 17.11], [9.355, 0.417, 13.129], [5.668, 6.582, 14.596], [5.08, 8.545, 19.149], [7.131, 1.233, 16.265], [9.842, 6.273, 13.223], [1.047, 0.381, 16.966], [6.077, 10.285, 17.335], [6.562, 3.234, 17.314], [10.61, 4.486, 15.187], [8.207, 2.035, 12.143], [4.504, 8.736, 15.374], [3.819, 4.01, 15.932], [6.098, 4.914, 16.131], [3.058, 1.471, 11.89], [1.21, 2.406, 15.489], [7.571, 7.323, 13.016], [10.214, 2.145, 13.915], [2.088, 5.46, 16.336], [9.491, 4.489, 17.069], [9.189, 8.094, 16.722], [4.804, 10.283, 20.902]]}, "run_times": ["melt and quench of 2 cells with the learned potential PET-MAD, 64 runs (174 atoms): 2,897 to 6,172 s each on 4 vCPUs (AMD EPYC, Intel Xeon).", "r²SCAN relaxation, 128 runs (174 atoms): 492 to 6,508 s each on 16 vCPUs (AMD EPYC, Intel Xeon).", "HSE06 single point, 3 runs (174 atoms): 1,021 to 1,399 s each on 16 vCPUs (Intel Xeon)."]}